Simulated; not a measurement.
{"step": "HCl* + O* → OH* + Cl*", "face": "Mo(111)", "about": "Part of a network of reactions for the thermal atomic layer deposition of Mo on itself. The slab was cut from the crystal at rev-vdW-DF2's lattice (a = 3.149 Å), and is 9.7 Å thick, with its lowest 50% of atoms held. In rev-vdW-DF2 its surface energy is 8% above that of the lowest face that was tried, (110). In rev-vdW-DF2's tests of this slab with Cl, CO and an adatom, a finer k-mesh than the energies' moved an energy of adsorption by up to 0.03 eV (1.5%), a wider cell (where the site was the same) by 0.010 eV (0.6%), and more held layers by 0.06 eV (3.7%), where the percentages are of those energies' mean size.", "method": "Plane-wave PAW DFT in our DFT code. rev-vdW-DF2 made the structures and vibrations, from starts that learned potentials proposed, and r²SCAN+rVV10, optB88-vdW and RPBE are single points on those structures. optB88-vdW is close kin to rev-vdW-DF2, so their agreement shows little, and RPBE has no dispersion, so it binds large fragments too weakly. A star marks what is adsorbed. Each fragment is alone in its cell on a clean face, where a film that grows is crowded and rough. Energies are electronic, with no zero-point energy unless they say so. The slab is Mo84, with its lowest 42 atoms held, in a cell of 1.20 nm² by 27.5 Å, with a dipole correction. Its k-mesh is 2×2 shifted for structures and 3×3 shifted for energies, which are extrapolated from a Gaussian smearing of 0.2 eV. Each energy had a search for lower electronic states. rev-vdW-DF2's also tested for a magnet, and the other methods have spin only where it found one. Wavenumbers are with the slab held still, so by the reduced mass the stretch of a bond to one of its atoms is too low, by up to about half where that atom is much the lighter. Reactants and products are each at their lowest found, and apart, from runs that aren't among those timed here. Atoms count as bonded within 1.22 times the sum of their covalent radii plus 0.1 Å, and hollows of different stacking aren't told apart.", "search": "The learned potential PET-MAD began 36 scans and 80 guesses with the bonds half made, and refined the lowest, which it also tried at 24 other places. Another learned potential climbed from 32 copies of the lowest tops. DFT tried 2 of the lowest paths, and a lower one may exist. Moves between sites and conformers are taken to be faster than the step. One calculator jumped between all these structures, which is the likely cause of any warning on its trajectory's energy.", "known_errors": ["Against 15 barriers of small molecules on Ru, Rh, Ir and NiAl, derived from measurements (three are those of functionals that match molecular beams, one of them RPBE), the mean absolute error was 0.41 eV (46% of the mean size) in rev-vdW-DF2, 0.50 (55%) in r²SCAN+rVV10, 0.35 (39%) in optB88-vdW and 0.16 (18%) in RPBE. On average rev-vdW-DF2 put the 7 from the gas 0.56 eV (77%) too low, the 5 splittings on the surface 0.29 eV (31%) too low and the 3 recombinations 0.28 eV (22%) too high. In rev-vdW-DF2, 29 differences between them of over 0.2 eV (0.87 on average) were 58% off, and 86% had the right sign. So rev-vdW-DF2 missed our pass mark (0.2 eV and 25%, with differences under 50% off and 85% right in sign). RPBE met it. Trends between faces are barely tested. No measured case had a halogen, a precursor or a large ligand, or was on Mo or a silicide.", "A random 162 steps were searched again on PET-MAD alone, about three times as hard and from another seed. In rev-vdW-DF2 its top was over 0.1 eV lower (about 14% of a typical barrier) in 24, and that much higher in 11. Only 10 of the lower ones were converged saddles that lead to the products, and those were at most 0.5 eV lower.", "As a test of the program alone, VASP made r²SCAN+rVV10 single points on the same structures for 1099 steps of smaller fragments without spin. Its barriers differed from our DFT code's by a mean 0.004 eV (0.6% of their mean size), and by at most 0.03."], "outcome": "On the lowest proposed path DFT found no saddle, and its start relaxed straight to the products. The top is no stationary point: DFT relaxed it with its reacting coordinates held where PET-MAD's path was highest, and with springs on any other bond within the adsorbate that was about to part.", "rates": {"about": "By transition-state theory, at kT/h over the highest in free energy of the top and the two sides, with no tunnelling, diffusion or count of equivalent paths. Where two fragments meet, a constant is per site, and is to be multiplied by both coverages. The adsorbate's atoms vibrate harmonically on a rigid slab, with imaginary modes and those under 50 cm⁻¹ raised to that, which understates the entropy of what is loosely bound.", "°C": [200, 300, 400], "backward": {"rev-vdW-DF2_zero_point_change_to_the_top_eV": -0.1, "rev-vdW-DF2_prefactor_over_the_top_at_300_°C_per_s": "2.0e+13", "log10_rate_constant_per_s": {"rev-vdW-DF2": [-3.9, -0.9, 1.3], "r²SCAN+rVV10": [-6.2, -2.7, -0.3], "optB88-vdW": [-4.3, -1.1, 1.1], "RPBE": [-4.3, -1.2, 1.0], "range": [2.3, 1.8, 1.6], "range_without_RPBE": [2.3, 1.8, 1.6]}}}, "in_rev-vdW-DF2": {"apart": {"O*": "O to 4 Mo", "Cl*": "Cl to 3 Mo", "OH*": "O to 2 Mo"}, "along_the_path": {"top": {"eV_against_the_top_on_the_structures_mesh": 0.0, "parting_Cl1–H2_Å": 1.29, "forming_H2–O3_Å": 3.68, "bonded": "Cl to 1 Mo; O to 4 Mo"}, "after": {"eV_against_the_top_on_the_structures_mesh": -0.98, "parting_Cl1–H2_Å": 2.17, "forming_H2–O3_Å": 0.99, "bonded": "Cl to 1 Mo; O to 4 Mo"}}, "at_the_top": {"bonds_to_the_slab_Å": {"Cl1–Mo(s)": [2.72], "O3–Mo(s)": [2.04, 2.17, 2.21, 2.21]}, "own_bonds_Å": {"Cl1–H2": 1.29}, "bader_charge_e": -1.14, "bader_charges_e": {"Cl1": -0.3, "H2": 0.29, "O3": -1.14}, "work_function_eV": {"clean": 4.27, "with_it": 3.88}, "d_band_centre_of_the_bonded_atoms_when_clean_eV": -0.15, "largest_move_of_a_slab_atom_Å": 0.17, "wavenumbers_cm-1": "249i 60i 18 117 195 276 314 464 2809", "structure_Å": "Cl1 0.00 0.00 2.75; H2 0.60 -1.11 3.00; O3 1.21 -3.72 0.48; Mo(s) -0.02 -0.21 0.03; Mo(s) 0.83 -2.64 -1.37; Mo(s) 1.75 -5.29 -0.71; Mo(s) 3.28 -3.13 0.01; Mo(s) -0.79 -4.54 0.01"}}, "notes": ["HCl* has no energy, as it relaxed to Cl* + H*."], "run_times": ["a search for a fragment's poses with the learned potential PET-MAD (86 atoms): 130 s on 16 vCPUs (AMD EPYC).", "a search for a step's saddles with the learned potential PET-MAD (87 atoms): 1,856 s on 16 vCPUs (Intel Xeon).", "rev-vdW-DF2 search for a saddle and its ends in our DFT code, with the learned potential PET-MAD choosing the steps, 2 runs (87 atoms): 1,504 to 2,133 s each on 16 vCPUs (Intel Xeon).", "rev-vdW-DF2 relaxation of a slab in our DFT code (84 atoms): 71 s on 16 vCPUs (Intel Xeon).", "rev-vdW-DF2 single point on a slab in our DFT code, with a search for lower electronic states, 2 runs (84 atoms): 73 to 595 s each on 16 vCPUs (AMD EPYC, Intel Xeon).", "r²SCAN+rVV10 single point on a slab in our DFT code, with a search for lower electronic states, 2 runs (84 to 87 atoms): 220 to 457 s each on 16 vCPUs (AMD EPYC, Intel Xeon).", "optB88-vdW single point on a slab in our DFT code, with a search for lower electronic states, 2 runs (84 to 87 atoms): 70 to 238 s each on 16 vCPUs (AMD EPYC, Intel Xeon).", "RPBE single point on a slab in our DFT code, with a search for lower electronic states, 2 runs (84 to 87 atoms): 75 to 80 s each on 16 vCPUs (AMD EPYC).", "searches for saddles and their ends with a learned potential, and not DFT (87 atoms): 32 s on one shared H100.", "a run of our DFT code that needed more memory (87 atoms): 627 s on 16 vCPUs (Intel Xeon).", "rev-vdW-DF2 single point on a slab in our DFT code, with a search for lower electronic states (87 atoms): 916 s on 32 vCPUs (Intel Xeon).", "rev-vdW-DF2 force constants of an adsorbate by finite differences in our DFT code (87 atoms): 350 s on 16 vCPUs (AMD EPYC)."]}